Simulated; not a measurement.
{"formula": "Tl4SnS4", "space_group": "P2_1/c", "property": "electric field gradients and quadrupole couplings", "method": {"name": "r²SCAN+rVV10", "program": "dft", "known_error": "In our tests on 74 crystals, 83 quadrupole couplings of various elements lay typically 10% from the measured ones, and within 25% four times in five, though small ones can be far off."}, "notes": ["The gradients are for atoms at rest. Vzz is the tensor's principal value of largest size. A coupling is the size of eQVzz/h, for the isotope's tabulated quadrupole moment Q (Stone, IAEA, INDC(NDS)-0833, 2021). A site's number counts its element's sites in the structure's order.", "Spin–orbit coupling is left out, which can move the gradients at and beside Tl and Sn. In our tests it moved some heavy elements' by next to nothing, and Bi's in Bi₂Se₃ by over half.", "We haven't compared a gradient at Tl1, Tl2, Tl3 and Tl4 with measurement, so the known error doesn't cover it.", "The remaining notes are on the crystal's structure and ground state.", "The gap in r²SCAN+rVV10 is typically 20 to 30% too narrow, by our tests.", "With spin–orbit coupling a gap in r²SCAN+rVV10 is usually too narrow, so it needn't be nearer the real one than the gap without."], "caution": "The crystal's structure or ground state is in some doubt; see the notes after the results.", "structure": {"cell": {"a": 8.313, "b": 8.215, "c": 15.312, "beta": 103.65}, "sites": [["Tl", "4e", 0.0269, 0.0184, 0.1227], ["Tl", "4e", 0.1996, 0.101, 0.6344], ["Tl", "4e", 0.3903, 0.6731, 0.6129], ["Tl", "4e", 0.3964, 0.7032, 0.3609], ["Sn", "4e", 0.2084, 0.1157, 0.3793], ["S", "4e", 0.0559, 0.6869, 0.2171], ["S", "4e", 0.1762, 0.6196, 0.9674], ["S", "4e", 0.3025, 0.1481, 0.9687], ["S", "4e", 0.405, 0.0545, 0.2913]], "relaxed_in": "r²SCAN+rVV10", "starting_structure": "a measured one from the Crystallography Open Database"}, "values": {"sites": {"Tl1": {"Vzz_1e21_V_per_m2": 6.23, "asymmetry": 0.09}, "Tl2": {"Vzz_1e21_V_per_m2": -7.73, "asymmetry": 0.5}, "Tl3": {"Vzz_1e21_V_per_m2": -9.92, "asymmetry": 0.21}, "Tl4": {"Vzz_1e21_V_per_m2": -6.89, "asymmetry": 0.78}, "Sn": {"Vzz_1e21_V_per_m2": 1.85, "asymmetry": 0.72}, "S1": {"Vzz_1e21_V_per_m2": 10.8, "asymmetry": 0.22, "Vzz_axis": "towards a neighbouring Sn", "isotope": "33S", "quadrupole_coupling_size_MHz": 18.0, "highest_NQR_line_MHz": 9.09}, "S2": {"Vzz_1e21_V_per_m2": 11.4, "asymmetry": 0.06, "Vzz_axis": "towards a neighbouring Sn", "isotope": "33S", "quadrupole_coupling_size_MHz": 19.2, "highest_NQR_line_MHz": 9.58}, "S3": {"Vzz_1e21_V_per_m2": 10.9, "asymmetry": 0.21, "Vzz_axis": "towards a neighbouring Sn", "isotope": "33S", "quadrupole_coupling_size_MHz": 18.3, "highest_NQR_line_MHz": 9.23}, "S4": {"Vzz_1e21_V_per_m2": 10.9, "asymmetry": 0.27, "Vzz_axis": "towards a neighbouring Sn", "isotope": "33S", "quadrupole_coupling_size_MHz": 18.3, "highest_NQR_line_MHz": 9.28}}}, "ground_state": {"method": "r²SCAN+rVV10", "program": "dft", "energy_above_hull_meV_per_atom": 0, "magnetic_order": "none"}, "notes_on_the_results": {"notes": ["By Löwdin's projections, S2's p orbital along the axis of Vzz holds 1.35 electrons, and the two across it 1.64 each on average; S3's p orbital along the axis of Vzz holds 1.35 electrons, and the two across it 1.64 each on average; S4's p orbital along the axis of Vzz holds 1.35 electrons, and the two across it 1.64 each on average. These counts move charge from anions to cations, so they compare only between sites with like neighbours, and to about 0.03 electron. In our tests such counts followed large changes of a gradient, but not always those of about 10%.", "The remaining notes are on the crystal's structure and ground state.", "The ground state's band edges weren't searched for again with spin–orbit coupling, so its gap with that may be too wide."]}, "run_times": {"this_property": ["r²SCAN+rVV10 single point with electric field gradients (36 atoms, 48 k-points): 38 s on 16 vCPUs (AMD EPYC).", "r²SCAN+rVV10 single point (36 atoms, 48 k-points): 47 s on 16 vCPUs (AMD EPYC).", "Together these used 23 vCPU-minutes."]}}